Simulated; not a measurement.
{"formula": "Li3Cr2TiSe6", "space_group": "C2/m", "property": "Bader charges", "method": {"name": "r²SCAN, with Bader's analysis of the density", "program": "our DFT code", "known_error": "In our tests on over 100 crystals, our DFT code's and VASP's mean charges of an element differed by 0.01 e in the median, and by about 0.3 e at most, in perchlorates, where our DFT code's match a calculation with all the electrons."}, "notes": ["A Bader charge is not an oxidation state: in a salt it's usually smaller, and in an alloy it also counts how the atoms share the space.", "Our own script averages the atoms' charges, and gives any maximum of the density on a bond between two like atoms of a non-metal or metalloid to those atoms.", "The remaining notes are on the crystal's structure and ground state.", "r²SCAN can choose the wrong magnetic order, or give one to a crystal that really has none."], "caution": "The crystal's structure or ground state is in some doubt; see the notes after the results.", "values": {"mean_charges_e": {"Li": 0.9, "Cr": 1.29, "Ti": 1.64, "Se": -1.15}, "mean_basin_volumes_Å3": {"Li": 3.8, "Cr": 10.7, "Ti": 10.5, "Se": 30.4}}, "structure": {"cell": {"a": 6.379, "b": 11.249, "c": 6.658, "beta": 108.73}, "sites": [["Li", "2a", 0, 0, 0], ["Li", "4g", 0, 0.3295, 0], ["Cr", "4h", 0, 0.1658, 0.5], ["Ti", "2d", 0, 0.5, 0.5], ["Se", "4i", 0.2384, 0, 0.7306], ["Se", "8j", 0.2434, 0.3285, 0.7269]], "relaxed_in": "r²SCAN", "starting_structure": "a calculated one from the Alexandria database"}, "ground_state": {"method": "r²SCAN", "program": "our DFT code", "energy_above_hull_meV_per_atom": 30, "magnetic_order": "ferromagnetic", "kind_of_order_is_decided_in_this_method": false}, "notes_on_the_results": {"notes": ["The remaining notes are on the crystal's structure and ground state.", "The magnetic order is undecided, since the lowest states are too close to rank with confidence.", "The gap depends on the order: in r²SCAN and on the same k-points, another state, with opposed spins and no net moment, has a gap that is 0.06 eV wider.", "Without a U, the gap in r²SCAN of a compound with moments on an open d shell can be several times too narrow."]}, "run_times": {"this_property": ["Our DFT code, r²SCAN single point with Bader charges (12 atoms, 192 k-points, spin-polarised): 40 s on 16 vCPUs (Intel Xeon)."]}}